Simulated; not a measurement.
{"formula": "RbRuO4", "space_group": "I4_1/a", "property": "magnetic ordering temperature, exchange couplings and magnons", "method": {"name": "r²SCAN linear response, with a classical Monte Carlo", "program": "The DFT code and UppASD 6.0.2", "known_error": "On insulators it came within a fifth of the measured ordering temperature for 10 of 16 in our first test, but within a quarter for only 3 of 11 in a second, where it gave 0.5 to 5 times the measured one."}, "notes": ["These values belong to the calculated collinear order, which may well not be the real one, and another order would have others.", "The spins are turned slightly, with all the electrons free to relax, and the energy is mapped on E = −Σ J e·e over pairs of unit vectors, so a positive J favours parallel spins.", "The magnons are from linear spin-wave theory without anisotropy.", "The response is on a k-mesh of 128 points, with 132 empty bands and a smearing of 0.05 eV.", "Moments on 4d and 5d elements, here Ru, often shrink when they're turned far, which this model leaves out. Of the insulators on which we first tested this response against measurement, only one had such spins.", "The Curie–Weiss temperature is much rougher than an ordering temperature, and can have the wrong sign where couplings compete.", "A coupling's neighbours are the number of such pairs that an atom of its first site has, on average.", "With the same couplings, quantum spins S would have mean-field and Curie–Weiss temperatures (S + 1)/S times as large as these classical ones.", "The remaining notes are on the crystal's structure and ground state.", "r²SCAN can choose the wrong magnetic order, or give one to a crystal that really has none."], "caution": "Some of these results are doubtful; see the notes after them.", "structure": {"origin_choice": 2, "cell": {"a": 5.843, "c": 13.138}, "sites": [["Rb", "4a", 0, 0.25, 0.125], ["Ru", "4b", 0, 0.25, 0.625], ["O", "16f", 0.1109, 0.0286, 0.6964]], "relaxed_in": "r²SCAN", "starting_structure": "a calculated one from the Alexandria database"}, "values": {"neel_temperature_K": 14, "mean_field_temperature_K": 20, "curie_weiss_temperature_K": -20, "model_keeps_the_order": true, "magnon_bandwidth_meV": 11, "fastest_magnon_speed_km_per_s": 5.5, "slowest_magnon_speed_km_per_s": 3.8, "mean_spins_with_what_they_induce_μB": {"Ru": 0.96}, "chief_couplings": [{"pair": "Ru–Ru", "distance_Å": 4.4, "neighbours": 4, "spins": "opposed", "J_meV": -1.21}, {"pair": "Ru–Ru", "distance_Å": 5.84, "neighbours": 4, "spins": "parallel", "J_meV": 0.02}, {"pair": "Ru–Ru", "distance_Å": 7.31, "neighbours": 4, "spins": "opposed", "J_meV": -0.08}, {"pair": "Ru–Ru", "distance_Å": 7.31, "neighbours": 4, "spins": "opposed", "J_meV": 0.0}]}, "ground_state": {"method": "r²SCAN", "program": "dft", "energy_above_hull_meV_per_atom": 0, "magnetic_order": "antiferromagnetic"}, "notes_on_the_results": {"notes": ["In this calculation it is an insulator, with a gap of 0.23 eV. That is judged on a k-mesh, between whose points so narrow a gap may close.", "All of one atom's couplings add up to: Ru +5.26 meV. In such a sum each counts as positive where it favours this order. The model fades them out between 7 and 14 Å, and each sum is of the faded ones, though the chief couplings are given whole. In the model, parallel spins lie 5.2 meV per spin above this order, with the structure held.", "In the model this order is stable against every small turn, so no spiral, canting or other order lies lower.", "In our tests this response put near neighbours' couplings up to about 4 meV too far in favour of the order that it started from. With couplings as weak as these, that can decide whether the order is stable, and raise its temperature and its magnons' energies and speeds.", "The remaining notes are on the crystal's structure and ground state.", "Without a U, the gap in r²SCAN of a compound with moments on an open d shell can be several times too narrow.", "The ground state leaves out spin–orbit coupling, which is strong on Ru, and can change or remove the moments, and with them the order and any gap."]}, "run_times": {"this_property": ["r²SCAN single point (12 atoms, 75 k-points, spin-polarised, light settings): 32 s on 4 vCPUs (Intel Xeon).", "r²SCAN single point with exchange couplings (12 atoms, 128 k-points, spin-polarised): 6.7 min on 16 vCPUs (Intel Xeon).", "UppASD, classical Heisenberg Monte Carlo temperature scan with the model's ground state and spin waves (2 spins and 94 couplings per cell, supercells of some thousands of spins): 46 s on 16 vCPUs (AMD EPYC).", "Together these used 2.0 vCPU-hours."]}}